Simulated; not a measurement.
{"formula": "Fe3Pd2", "space_group": "P4/mmm", "property": "plasma frequency and Fermi velocity", "method": {"name": "r²SCAN", "program": "The DFT code and BoltzTraP2 26.3.1", "known_error": "In our tests on 28 metals, its plasma frequencies missed the measured ones by 13% in the median and were mostly too high, most of all in the magnets Fe and FeSn, at 1.7 and 2.6 times the measured."}, "notes": ["BoltzTraP2 interpolated the bands from 420 irreducible k-points. The sums over the Fermi surface are at 300 K, without spin–orbit coupling. The plasma frequency is Drude's, unscreened. All electrons are taken to have one mean free path λ, which isn't calculated. Correlations that make electrons heavier are left out.", "These are the figures of the magnetic order that is given, and can change much with that order.", "The remaining notes are on the crystal's structure and ground state.", "r²SCAN puts the magnetic metals Cr, Fe and Co too low in energy beside many of their compounds, so one that has been made can seem unstable, most of all where that element is among its competing phases.", "r²SCAN can give a metal moments that are too large, or that the real one lacks, and can choose the wrong order."], "values": {"plasma_frequency_eV": 6.19, "rms_fermi_velocity_1e5_m_per_s": 5.41, "resistivity_times_mean_free_path_1e-16_ohm_m2": 9.73, "lowest_plasma_frequency_eV": 5.94, "highest_plasma_frequency_eV": 6.32, "resistivity_times_mean_free_path_along_best_axis_1e-16_ohm_m2": 8.12, "resistivity_times_mean_free_path_along_worst_axis_1e-16_ohm_m2": 16.1, "spin_polarisation_of_current_percent": 60}, "structure": {"cell": {"a": 2.739, "c": 17.825}, "sites": [["Fe", "1a", 0, 0, 0], ["Fe", "1d", 0.5, 0.5, 0.5], ["Fe", "2g", 0, 0, 0.2071], ["Fe", "2g", 0, 0, 0.4123], ["Pd", "2h", 0.5, 0.5, 0.1031], ["Pd", "2h", 0.5, 0.5, 0.3119]], "relaxed_in": "r²SCAN", "starting_structure": "a guess, made by putting other elements into another crystal's structure, and relaxing or resizing it with learned potentials"}, "ground_state": {"method": "r²SCAN", "program": "dft", "energy_above_hull_meV_per_atom": 13, "magnetic_order": "ferromagnetic"}, "notes_on_the_results": {"notes": ["The plasma frequency is 6.32 eV in the ab plane and 5.94 along c, with a root mean square of 6.19.", "The resistivity times λ is 8.12 × 10⁻¹⁶ Ω m² in the ab plane and 16.1 along c, with a harmonic mean of 9.73.", "The mean plasma frequency is 5.55 eV for the majority spin and 2.75 eV for the minority spin, which add in squares. In these sums the two spins have 0.12 and 0.55 states per eV and atom, with root-mean-square velocities of 11.5 and 2.65 × 10⁵ m/s. With one relaxation time, the current's spin polarisation is 60%, in favour of the majority spin."]}, "run_times": {"this_property": ["r²SCAN single point with band energies, 6 runs (10 atoms, 676 k-points, spin-polarised): from 27 s (bands at 77 k-points) to 42 s (bands at 320 k-points) on 16 vCPUs (AMD EPYC), summing to 3.4 min.", "BoltzTraP2, band interpolation and Boltzmann transport, 3 runs (10 atoms, 22 bands): from 36 s (180 irreducible k-points) to 53 s (420 irreducible k-points) on 4 vCPUs (Intel Xeon), summing to 2.1 min.", "Together these used 63 vCPU-minutes."]}}